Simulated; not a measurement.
{"formula": "Sr2GaSnSe5", "space_group": "Cmc2_1", "property": "band gap", "method": {"name": "HSE06, without phonons or spin–orbit coupling, but for the values that name the coupling", "program": "dft", "known_error": "In our tests HSE06 closed several narrow gaps, of up to 0.3 eV, and an optical one of 0.75 eV. A zero can also be false where the real crystal has a lower symmetry."}, "notes": ["The calculation keeps the crystal's symmetry, so it could miss a gap that needs orbitals or charges to order, or atoms to pair."], "values": {"band_gap_eV": 0.0, "band_gap_with_spin_orbit_eV": 0.0}, "structure": {"cell": {"a": 4.073, "b": 18.525, "c": 12.642}, "sites": [["Sr", "4a", 0, 0.112, 0], ["Sr", "4a", 0, 0.124, 0.3643], ["Ga", "4a", 0, 0.4403, 0.2458], ["Sn", "4a", 0, 0.2136, 0.6527], ["Se", "4a", 0, 0.0428, 0.6383], ["Se", "4a", 0, 0.2833, 1.002], ["Se", "4a", 0, 0.3153, 0.3109], ["Se", "4a", 0, 0.3562, 0.6793], ["Se", "4a", 0, 0.498, 0.9095]], "relaxed_in": "r²SCAN+rVV10", "starting_structure": "a calculated one from the Alexandria database"}, "ground_state": {"method": "r²SCAN+rVV10", "program": "dft", "energy_above_hull_meV_per_atom": 37, "band_gap_eV": 0.0, "band_gap_with_spin_orbit_eV": 0.0, "magnetic_order": "none"}, "notes_on_the_results": {"notes": ["When HSE06 is made self-consistent with spin–orbit coupling, there is still no gap."]}, "run_times": {"this_property": ["HSE06 single point with band energies (18 atoms, 60 k-points, bands at 10 k-points): 77 s on 32 vCPUs (AMD EPYC).", "r²SCAN+SOC single point with band energies (18 atoms, 81 k-points, with a search for the band edges over many further k-points): 1.8 min on 16 vCPUs (Intel Xeon).", "HSE06+SOC single point with band energies (18 atoms, 60 k-points, bands at 5 k-points): 32 min on 8 vCPUs (AMD EPYC).", "r²SCAN single point (18 atoms, 20 k-points): 16 s on 4 vCPUs (AMD EPYC).", "r²SCAN single point (18 atoms, 180 k-points): 35 s on 16 vCPUs (AMD EPYC).", "r²SCAN single point with band energies (18 atoms, 120 k-points, bands at 118 k-points): 58 s on 16 vCPUs (AMD EPYC).", "Together these used 5.8 vCPU-hours."]}}